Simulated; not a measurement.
{"formula": "Ti2Co6C", "space_group": "Fm-3m", "property": "magnetic ground state among collinear orders", "method": {"name": "r²SCAN", "program": "dft", "known_error": "On metals of V to Ni other than oxides and halides in our tests, it told rightly whether a magnet has a net moment or is an antiferromagnet in 82 of 96, made strong magnets' net moments 14% too large on average, and gave moments to 13 of 22 that have no magnetic order. Its competing phases and elements may have used any of our builds. Put on one zero, their energies agreed within 0.13 meV per atom in nine of ten, but about one magnetic run in fifty ended in another state."}, "notes": ["The moments are spins alone, and a site's is that within a sphere whose radius is about 0.4 of its atom's shortest bond.", "Moments that are too large can reverse the polarisation's sign, as they do in iron.", "r²SCAN puts the magnetic metals Cr, Fe and Co too low in energy beside many of their compounds, so one that has been made can seem unstable, most of all where that element is among its competing phases.", "In our tests r²SCAN made most magnetic metals' net moments too large, a few by over half. A weak moment can be several times too large, and even a large one may not be real."], "caution": "Some of these results are doubtful; see the notes after them.", "values": {"magnetic_order": "ferrimagnetic", "kind_of_order_is_decided_in_this_method": true, "net_moment_μB_per_formula_unit": 2.02, "magnetisation_T": 0.25, "site_moments_μB": {"Ti": -0.34, "Co": 0.55, "C": -0.04}, "spin_polarisation_at_fermi_level_percent": -86, "list_of_orders": [{"order": "the ground state's order (spins opposed in none of the Co–Co pairs at 2.49 Å, all of the Co–Ti pairs at 2.56 Å, none of the Co–Co pairs at 2.63 Å and none at 3.52 Å)", "energy_meV_per_magnetic_atom": 0}, {"order": "spins opposed in none of the Co–Co pairs at 2.49 Å, 3/4 of the Co–Ti pairs at 2.56 Å, half of the Co–Co pairs at 2.63 Å and none at 3.52 Å (0.2 μB on Ti and 0.7 μB on Co)", "energy_meV_per_magnetic_atom": 15.9}, {"order": "spins opposed in half of the Co–Co pairs at 2.49 Å, half at 2.63 Å and all at 3.52 Å (no moment on Ti)", "energy_meV_per_magnetic_atom": 26}]}, "structure": {"cell": {"a": 7.241}, "sites": [["Ti", "8c", 0.25, 0.25, 0.25], ["Co", "24e", 0.2566, 0, 0], ["C", "4a", 0, 0, 0]], "relaxed_in": "r²SCAN", "starting_structure": "a calculated one, made by putting other elements into a structure from the Materials Project or the Crystallography Open Database and relaxing it with the learned potential PET-OMat"}, "ground_state": {"method": "r²SCAN", "program": "dft", "energy_above_hull_meV_per_atom": 106}, "notes_on_the_results": {"notes": ["By their coarse meshes of k-points, the list's energies can be several meV off.", "The polarisation is averaged over about 0.1 eV, and is negative since it favours the minority spin.", "Spins are parallel out to 2.49 Å, and opposed in all of the Co–Ti pairs at 2.56 Å and in none of the Co–Co pairs at 2.63 Å.", "This is the lowest state found from 20 collinear starts. The list's distances and energies, per Ti or Co atom, are from rougher runs with fewer k-points, on the structure relaxed from parallel spins. Some spins of a parallel start turned over by themselves, so there is no relaxed parallel state to compare with. The list leaves out further states, from +27 up."]}}